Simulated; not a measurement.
{"formula": "Na2Te", "space_group": "Fm-3m", "property": "an insulator's quasiparticle gap, as photoemission measures it", "method": {"name": "a repeat of G₀W₀, starting from the crystal as relaxed in r²SCAN+rVV10", "program": "VASP 6.6.1", "settings": {"start": "r²SCAN"}, "as_run": ["G₀W₀ was repeated only on a coarser k-mesh and with the smaller bases, with no estimate of the repeat's own error. The corrections for finer meshes and for the largest basis are our DFT code's in both results, and are unchecked."], "by_quantity": ["band gap, least direct gap: G₀W₀ from r²SCAN"], "the_first_calculation_in_general": "One step of many-body perturbation theory corrects a starting functional's band edges for screened exchange and correlation. Excitons, phonons and spin–orbit coupling, which usually lower absorption edges, are left out. Started from r²SCAN it averaged 0.1 eV above 24 simple solids' measured gaps, and started from HSE06 0.3, scattering by 0.2. From r²SCAN, shallow filled d levels left gaps too narrow, by 1.4 eV in CuCl and 0.5 in ZnO, probably partly because our basis is incomplete. Our DFT code calculates the quasiparticle levels. Our own scripts extrapolate them in plane waves and k-points, interpolate the corrections onto the crystal's denser bands, and for heavy atoms may estimate spin–orbit coupling from its effect in r²SCAN."}, "notes": ["VASP repeated G₀W₀ from r²SCAN on the ground state's structure, with its own PAW files, on 27 k-points. VASP also repeated the runs that extrapolate the basis, up to a cutoff of 260 eV in the screening, on a coarse mesh. The corrections for finer meshes and higher cutoffs are our DFT code's."], "caution": "Some of these results are doubtful; see the notes after them.", "structure": {"cell": {"a": 7.239}, "sites": [["Na", "8c", 0.25, 0.25, 0.25], ["Te", "4a", 0, 0, 0]], "relaxed_in": "r²SCAN+rVV10", "starting_structure": "a measured one from the Crystallography Open Database"}, "values": {"band_gap_by_G₀W₀_from_r²SCAN_in_eV": 3.98, "least_direct_gap_by_G₀W₀_from_r²SCAN_in_eV": 3.98, "excess_of_the_least_direct_gap_over_the_band_gap_by_G₀W₀_from_r²SCAN_in_eV": 0}, "notes_on_the_results": {"notes": ["Band gap by G₀W₀: 3.98 eV with VASP's runs in place of those of our DFT code, against 4.01 from our DFT code alone.", "G₀W₀ was repeated only on a coarser k-mesh and with the smaller bases, with no estimate of the repeat's own error. The corrections for finer meshes and for the largest basis are our DFT code's in both results, and are unchecked."]}, "run_times": {"this_calculation": ["VASP, G₀W₀@r²SCAN quasiparticle energies with their ground state, 4 runs (3 atoms): from 55 s (2×2×2 k-mesh, 240 bands, 100 eV screening cutoff) to 2.7 min (2×2×2 k-mesh, 928 bands, 260 eV screening cutoff) on 16 vCPUs, summing to 6.5 min."]}}